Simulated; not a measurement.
{"formula": "Nb2Ir2Au", "space_group": "P4/mbm", "property": "Mössbauer parameters", "of": {"nucleus": "193Ir"}, "method": {"name": "r²SCAN", "program": "dft", "known_error": "These runs use's own PAW data, which differ from the ground state's."}, "notes": ["Spin–orbit coupling is left out, which can move the gradients at and beside Ir and Au. In our tests it moved some heavy elements' by next to nothing, and Bi's in Bi₂Se₃ by over half."], "structure": {"cell": {"a": 7.602, "c": 2.923}, "sites": [["Nb", "4g", 0.1643, 0.6643, 0], ["Ir", "4h", 0.3682, 0.8682, 0.5], ["Au", "2b", 0, 0, 0.5]], "relaxed_in": "r²SCAN", "starting_structure": "a calculated one from the Alexandria database"}, "values": {"sites": {"Ir": {"isomer_shift_mm_per_s": 1.69, "quadrupole_splitting_mm_per_s": 0.25, "Vzz_1e21_V_per_m2": 1.58, "asymmetry": 0.19, "Vzz_axis": "at right angles to c"}}}, "ground_state": {"method": "r²SCAN", "program": "dft", "energy_above_hull_meV_per_atom": 44, "magnetic_order": "none"}, "notes_on_the_results": {"notes": ["The parameters are for atoms at rest. Velocities are for the γ ray of 73 keV. The splitting has the sign of eQVzz, for the ground level's tabulated quadrupole moment Q of +751 mb (Stone, IAEA, INDC(NDS)-0833, 2021).", "At Ir, a coarser mesh of k-points changes the quadrupole splitting by 0.01 mm/s.", "By Löwdin's projections in the DFT code, Ir's d orbitals hold 7.91 electrons, and dxy + dx²−y² − (dxz + dyz)/2 − dz² is −0.08, with z along the axis of Vzz. These counts move charge from anions to cations, so they compare only between sites with like neighbours, and to about 0.03 electron. A positive imbalance makes Vzz more positive, but uneven p orbitals, which aren't counted, often outweigh it.", "The isomer shift is against Ir metal, from the density at the nucleus by a straight line that is fitted to the measured shifts of 7 sites. So few sites make the known error itself unsure, and five of them are complex ions, which we calculated in salts of our own choice."]}, "run_times": {"this_property": ["r²SCAN single point with electric field gradients (10 atoms, 2,304 k-points): 2.0 min on 4 vCPUs (Intel Xeon).", "r²SCAN single point with electric field gradients on a coarser k-mesh as a check (10 atoms, 1,078 k-points): 50 s on 4 vCPUs (Intel Xeon).", "r²SCAN single point (10 atoms, 550 k-points): 42 s on 4 vCPUs (Intel Xeon).", "Together these used 14 vCPU-minutes."]}}